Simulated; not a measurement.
{"formula": "SrMn2B6", "space_group": "Immm", "property": "magnetocrystalline anisotropy and orbital moments", "method": {"name": "r²SCAN with spin–orbit coupling, in the projected form, by second variation, summed by tetrahedra", "program": "dft", "known_error": "On 20 ferromagnetic metals in our tests, given their measured structures and orders, it had the measured easy direction for 16 and the anisotropy constant within a factor of two for 10, but another order can reverse its sign. r²SCAN has no unique form for spins that can tilt. On 60 random magnets with small cells, in the DFT code but with smearing, older PAW data and coarser k-meshes, the spin–orbit part in its multicollinear form, which we trust less, differed from the projected form's by a median of 21%, and had the other sign for 6. In the projected form, second variation came within 10% of self-consistent runs for 56 of the 58 of those that had both."}, "notes": ["The anisotropy is for 0 K, and includes the dipolar energy. We haven't tested the orbital moments against measurements.", "An element's sites are numbered as they come in the structure.", "The remaining notes are on the crystal's structure and ground state.", "r²SCAN can give a metal moments that are too large, or that the real one lacks, and can choose the wrong order."], "values": {"anisotropy_constant_MJ_per_m3": 0.067, "anisotropy_energy_meV_per_magnetic_atom": 0.018, "easy_axis": "b", "hard_axis": "a", "direction_is_clear_of_the_k_point_error": true, "orbital_moments_μB": {"spins along b": {"Mn": 0.01}, "spins along c": {"Mn": -0.003}}}, "structure": {"cell": {"a": 3.095, "b": 6.717, "c": 8.337}, "sites": [["Sr", "2a", 0, 0, 0], ["Mn", "4j", 0.5, 0, 0.3418], ["B", "4h", 0, 0.1326, 0.5], ["B", "8l", 0, 0.2292, 0.3009]], "relaxed_in": "r²SCAN", "starting_structure": "a calculated one from the Open Quantum Materials Database"}, "ground_state": {"method": "r²SCAN", "program": "dft", "energy_above_hull_meV_per_atom": 83, "magnetic_order": "antiferromagnetic"}, "notes_on_the_results": {"notes": ["In the calculated order, spins are parallel out to 3.10 Å, and opposed in all of the Mn–Mn pairs at 4.00 Å and in none at 4.07 Å. The real crystal's pattern can be another.", "Spin–orbit coupling is added to the collinear state by second variation. In r²SCAN the spin moments within atomic spheres are Mn ±2.29, B1 ±0.04 μB.", "The easiest direction is b. Spins along c cost 0.0180 meV per magnetic atom more, and along a, the hardest, 0.1290. The barrier between the first two is K = 0.067 MJ/m³, to within about 0.007 from the k-points and how they are summed.", "In meV per magnetic atom, the energy along c less that along b is made of +0.052 from spin–orbit coupling in second variation with smearing, −0.001 from removing the smearing and −0.034 from the dipolar fields between the atoms (without a sample's shape). Half the change in each element's spin–orbit energy is Sr −0.011, Mn +0.064, B +0.000. That splits what two elements cause together equally between them, and would add up to the first part if second order were exact.", "Orbital moments are means over a site's atoms, projected on orthogonalised (Löwdin) atomic orbitals, in second variation, and positive where parallel to the atom's spin.", "The dipolar part is summed over the spin density of the run without spin–orbit coupling. It leaves out each atom's field on itself, taking an atom to be all the points that lie nearest to it. With touching spheres as the atoms, it would be −0.037 meV per magnetic atom, in place of −0.034.", "In its projected form, r²SCAN sees the spin density only along the direction that is being tested, so a tilt of the spins away from that direction has no exchange field.", "The finest k-mesh has 1,728 points. The directions' energies are summed on it by tetrahedra, which have no smearing but converge more slowly with the k-mesh. The density, the spin and orbital moments and the elements' shares have a Gaussian smearing of 0.1 eV. The PAW data and the cutoff, of 528 eV, are the defaults of the DFT code."]}, "run_times": {"this_property": ["r²SCAN single point (18 atoms, 216 k-points, spin-polarised): 20 s on 4 vCPUs (Intel Xeon).", "NumPy and SciPy, dipolar sum over the spin density: 6 s on 4 vCPUs (Intel Xeon).", "r²SCAN single point with force-theorem magnetic anisotropy, continued from the converged state (18 atoms, 216 k-points, 1,728-point k-mesh for the non-self-consistent bands, spin-polarised): 5.3 min on 4 vCPUs (Intel Xeon).", "Together these used 23 vCPU-minutes."]}}